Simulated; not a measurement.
{"formula": "Sr2FeIrO6", "space_group": "P2_1/c", "property": "Mössbauer parameters", "of": {"nucleus": "193Ir"}, "method": {"name": "r²SCAN", "program": "dft", "known_error": "These runs use the DFT code's usual PAW data, as the ground state did."}, "notes": ["The hyperfine field rests on the calculated magnetic order, leaves out its orbital and dipolar parts, which can be as large, and isn't given as a value. It has hardly been tested at this nucleus, and may be several times off.", "Spin–orbit coupling is left out, which can move the gradients at and beside Ir. In our tests it moved some heavy elements' by next to nothing, and Bi's in Bi₂Se₃ by over half.", "The gradients are those of the magnetic state, whose order, uneven filling of the orbitals or slight distortion can give a site a gradient or an asymmetry that the structure's symmetry forbids.", "The gradient at Ir depends on how its open d shell is filled, which spin–orbit coupling, left out here, can change. In our tests on four salts of Fe with nearly degenerate d orbitals, the splittings were mostly 1.6 to 3 times too large.", "The remaining notes are on the crystal's structure and ground state.", "The magnetic orders were compared without spin–orbit coupling, which is strong on Ir, and can change which is lowest.", "r²SCAN+U can choose the wrong magnetic order, or give one to a crystal that really has none."], "caution": "Some of these results are doubtful; see the notes after them.", "structure": {"cell": {"a": 5.588, "b": 5.552, "c": 9.636, "beta": 125.41}, "sites": [["Sr", "4e", 0.2515, 0.0084, 0.75], ["Fe", "2a", 0, 0, 0], ["Ir", "2d", 0.5, 0, 0.5], ["O", "4e", 0.2094, 0.0017, 0.2527], ["O", "4e", 0.2621, 0.7341, 0.0223], ["O", "4e", 0.2886, 0.2392, 0.0223]], "relaxed_in": "r²SCAN+U (U = 2.5 eV on Fe)", "starting_structure": "a calculated one from the Alexandria database"}, "values": {"sites": {"Ir": {"isomer_shift_mm_per_s": -0.07, "quadrupole_splitting_mm_per_s": 0.06, "contact_hyperfine_field_T": null}}}, "ground_state": {"method": "r²SCAN+U", "program": "dft", "energy_above_hull_meV_per_atom": 0, "magnetic_order": "ferromagnetic"}, "notes_on_the_results": {"notes": ["The parameters are for atoms at rest. Velocities are for the γ ray of 73 keV. They are calculated without the U, on the structure and in the magnetic order that r²SCAN+U gave. The splitting has the sign of eQVzz, for the ground level's tabulated quadrupole moment Q of +751 mb (Stone, IAEA, INDC(NDS)-0833, 2021).", "At Ir, a coarser mesh of k-points changes the quadrupole splitting by 0.06 mm/s.", "So its gradient, in 10²¹ V/m², isn't given as a value: Vzz = +0.36 at 37° to its shortest bond (to O) and η = 0.77.", "At Ir the calculation gives a contact hyperfine field of −14.4 T, counted as positive along the crystal's net spin moment.", "By Löwdin's projections in the DFT code, Ir's d orbitals hold 6.75 electrons, and dxy + dx²−y² − (dxz + dyz)/2 − dz² is −0.01, with z along the axis of Vzz. These counts move charge from anions to cations, so they compare only between sites with like neighbours, and to about 0.03 electron. A positive imbalance makes Vzz more positive, but uneven p orbitals, which aren't counted, often outweigh it.", "The isomer shift is against Ir metal, from the density at the nucleus by a straight line that is fitted to the measured shifts of 7 sites. So few sites make the known error itself unsure, and five of them are complex ions, which we calculated in salts of our own choice.", "The remaining notes are on the crystal's structure and ground state.", "The electrons with a U may settle in several states, and this is the lowest that a search found in this cell.", "The crystal comes out as a metal with its U, which suits insulators: a U favours moments, and an order of charges or orbitals that would open a gap can be missed."]}, "run_times": {"this_property": ["r²SCAN single point with electric field gradients (20 atoms, 768 k-points, spin-polarised): 2.7 min on 16 vCPUs (Intel Xeon).", "r²SCAN single point with electric field gradients on a coarser k-mesh as a check (20 atoms, 378 k-points, spin-polarised): 99 s on 16 vCPUs (Intel Xeon).", "r²SCAN single point (20 atoms, 36 k-points, spin-polarised): 46 s on 4 vCPUs (AMD EPYC).", "r²SCAN single point, 2 runs (20 atoms, 378 k-points, spin-polarised): 72 to 87 s each on 16 vCPUs (AMD EPYC).", "Together these used 1.9 vCPU-hours."]}}